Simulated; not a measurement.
{"formula": "ZnRe2O8", "space_group": "P-3m1", "property": "relaxed structure and formation energy", "method": {"name": "r²SCAN+rVV10", "program": "our DFT code", "known_error": "On layered crystals in our tests, it missed measured formation enthalpies by 0.08 eV per atom and volumes by 1.9% on average. Its competing phases and elements may have used any of our builds. Put on one zero, their energies agreed within 0.13 meV per atom in nine of ten, but about one magnetic run in fifty ended in another state."}, "notes": ["The values with spin–orbit coupling rest on a further run, with no atom moved. All the others leave it out. In our tests on six compounds, our DFT code and VASP differed by 0.01 eV per atom on average in the coupling's effect on the formation energy.", "The hull is built from a list of measured and predicted phases of these elements, in the same method. Most of those were relaxed by a learned potential and then loosely by DFT, which in a few left the potential's cell as it was.", "In our tests the cohesive energies of 22 transition metals missed by 0.4 eV per atom on average, and a compound carries its elements' errors in proportion.", "A label such as O1 counts that element's sites, in the structure's order.", "The formation energy is relative to hcp Zn, hcp Re and O₂ molecules.", "The gap in r²SCAN+rVV10 is typically 20 to 30% too narrow, by our tests."], "caution": "Some of these results are doubtful; see the notes after them.", "values": {"formation_energy_eV_per_atom": -1.74, "energy_above_hull_meV_per_atom": 0, "cohesive_energy_eV_per_atom": 5.42, "band_gap_eV": 4.45, "gap_is_direct": false, "least_direct_gap_eV": 4.52, "density_g_per_cm3": 5.54, "volume_Å3_per_atom": 15.43, "magnetic_order": "none", "formation_energy_with_spin_orbit_eV_per_atom": -1.727, "band_gap_with_spin_orbit_eV": 4.4, "least_direct_gap_with_spin_orbit_eV": 4.48, "dimensions_of_bonding": 2, "is_polar": false, "nearest_neighbours_Å": {"Re–O": 1.71, "Zn–O": 2.04}, "neighbours": {"Zn": "6 O at 2.04 Å [ZnO₆ octahedron]", "Re": "4 O (1 at 1.71 and 3 at 1.73 Å) [ReO₄ tetrahedron]", "O1": "1 Re at 1.71 Å", "O2": "1 Re at 1.73 Å and 1 Zn at 2.04 Å (Re–O–Zn 164°)"}, "shortest_distances_of_other_pairs_Å": {"Zn–Re": 3.73}, "lowest_mixture_of_other_formulas": [{"formula": "Re2O7", "space_group": "P2_12_12_1", "share_of_atoms": 0.818, "formation_energy_eV_per_atom": -1.647, "structure_is_from": "the Materials Project"}, {"formula": "ZnO", "space_group": "P6_3mc", "share_of_atoms": 0.182, "formation_energy_eV_per_atom": -1.665, "structure_is_from": "the Materials Project"}], "energy_above_that_mixture_meV_per_atom": -90}, "measured": ["Measured on Zn(ReO4)2 (phase not stated): density 5.46 g/cm³."], "structure": {"cell": {"a": 5.714, "c": 6.002}, "sites": [["Zn", "1a", 0, 0, 0], ["Re", "2d", "1/3", "2/3", 0.2905], ["O", "2d", "1/3", "2/3", 0.5757], ["O", "6i", 0.1682, 0.8318, 0.1962]], "relaxed_in": "r²SCAN+rVV10", "before_relaxation": {"source": "a calculated one from the Materials Project", "space_group": "P-3", "cell": {"a": 5.715, "c": 6.385}, "sites": [["Zn", "1a", 0, 0, 0], ["Re", "2d", "1/3", "2/3", 0.2779], ["O", "2d", "1/3", "2/3", 0.5478], ["O", "6g", 0.1485, 0.3351, 0.1871]]}}, "notes_on_the_results": {"notes": ["A learned potential took the relaxation's first steps, and DFT finished it. Its relaxation looked for no distortion of lower symmetry, except any that an order of spins or orbitals brings. A separate calculation of its harmonic phonons, in the same method, gave an imaginary mode. That may mean that the crystal would distort at 0 K. These values are for the structure as given.", "The crystal's relaxation began in space group P-3 with 11 atoms in the primitive cell, and ended within 0.03 Å of the higher symmetry of space group P-3m1.", "Through its 6 O, Zn shares corners with 6 Re. Through its 4 O, Re shares corners with 3 Zn.", "The strongest bonds, judged by their lengths, form layers, and the shortest contact between those is O–O at 3.17 Å.", "No other structure of this formula was found to lie lower.", "No moments survive from a start with parallel spins.", "The band gap is indirect, from Γ to a point near k = (0.42, 0, 0.43). The least direct gap lies at L. Here k is in the reciprocal axes of the conventional cell."]}, "run_times": {"relaxation_and_ground_state": ["Our DFT code, r²SCAN+rVV10 single point, 2 runs (11 atoms): 4 s (48 k-points) and 6 s (4×4×4 k-mesh, spin-polarised) on 4 vCPUs (AMD EPYC).", "Our DFT code, r²SCAN+rVV10 relaxation, 2 runs (11 atoms): 6 s (4×4×4 k-mesh, 8 steps) and 8 s (288 k-points, 2 steps) on 16 vCPUs.", "Our DFT code, r²SCAN+rVV10 single point with band energies (11 atoms, 4×4×4 k-mesh, bands at 78 k-points): 5 s on 16 vCPUs (AMD EPYC).", "Our DFT code, r²SCAN+rVV10 single point with band energies, 2 runs (11 atoms, 4×4×4 k-mesh): 8 s (bands at 15 k-points) and 11 s (bands at 42 k-points) on 4 vCPUs (AMD EPYC).", "Our DFT code, r²SCAN+rVV10+SOC single point with band energies (11 atoms, 48 k-points, bands at 11 k-points): 6 s on 16 vCPUs (AMD EPYC).", "Together these used 8.6 vCPU-minutes."]}}